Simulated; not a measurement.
{"formula": "Sc7Sn3N2", "space_group": "I4/mmm", "property": "plasma frequency and Fermi velocity", "method": {"name": "r²SCAN", "program": "The DFT code and BoltzTraP2 26.3.1", "known_error": "In our tests on 28 metals, its plasma frequencies missed the measured ones by 13% in the median and were mostly too high, most of all in the magnets Fe and FeSn, at 1.7 and 2.6 times the measured."}, "notes": ["BoltzTraP2 interpolated the bands from 108 irreducible k-points. The sums over the Fermi surface are at 300 K, without spin–orbit coupling. The plasma frequency is Drude's, unscreened. All electrons are taken to have one mean free path λ, which isn't calculated. Correlations that make electrons heavier are left out."], "structure": {"cell": {"a": 4.408, "c": 23.795}, "sites": [["Sc", "2a", 0, 0, 0], ["Sc", "4e", 0, 0, 0.1893], ["Sc", "8g", 0, 0.5, 0.0936], ["Sn", "2b", 0, 0, 0.5], ["Sn", "4e", 0, 0, 0.3161], ["N", "4e", 0, 0, 0.0945]], "relaxed_in": "r²SCAN", "starting_structure": "a calculated one from the Alexandria database"}, "values": {"plasma_frequency_eV": 2.3, "rms_fermi_velocity_1e5_m_per_s": 2.72, "resistivity_times_mean_free_path_1e-16_ohm_m2": 26.0, "lowest_plasma_frequency_eV": 1.41, "highest_plasma_frequency_eV": 2.64, "resistivity_times_mean_free_path_along_best_axis_1e-16_ohm_m2": 19.8, "resistivity_times_mean_free_path_along_worst_axis_1e-16_ohm_m2": 70.5}, "ground_state": {"method": "r²SCAN", "program": "dft", "energy_above_hull_meV_per_atom": 15, "magnetic_order": "none"}, "notes_on_the_results": {"notes": ["The plasma frequency is 2.64 eV in the ab plane and 1.41 along c, with a root mean square of 2.30. On their own k-mesh, these sums have 0.53 states per eV and atom at the Fermi level.", "The resistivity times λ is 19.8 × 10⁻¹⁶ Ω m² in the ab plane and 70.5 along c, with a harmonic mean of 26.0."]}, "run_times": {"this_property": ["r²SCAN single point with band energies (12 atoms, 243 k-points, bands at 45 k-points): 23 s on 4 vCPUs (AMD EPYC).", "r²SCAN single point with band energies, 2 runs (12 atoms, 243 k-points): 10 s (bands at 108 k-points) and 20 s (bands at 320 k-points) on 16 vCPUs (AMD EPYC).", "BoltzTraP2, band interpolation and Boltzmann transport, 2 runs (12 atoms, 8 bands): 3 s (45 irreducible k-points) and 4 s (108 irreducible k-points) on 4 vCPUs (AMD EPYC).", "Together these used 10 vCPU-minutes."]}}